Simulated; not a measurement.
{"subject": "A step of wet etching: the Ge–Ge bond of Ge(GeH₃)₂(OH)–GeH₃, attacked in water by OH⁻, with 3 further water molecules", "context": "The cluster is a free molecule that stands for one site of germanium, with no lattice to hold it. The etchant is met in TMAH, KOH and ammonia baths. Clusters and etchants are crossed systematically, so this needn't be a workable etch, and one step's rate isn't a film's etch rate.", "cluster_smiles": "[OH][Ge:1]([GeH3])([GeH3])[GeH3:2]", "etchant_smiles": "[OH-:3]", "numbered_atoms": "1 is the centre, 2 leaves it, and 3 or an atom like it attacks. Protons on N, O, S and halogens are free to move, so the names are of the starting forms.", "total_charge": -1, "method": {"search": "A learned potential (OrbMol-v2), with a correction for the solvent that we fitted to DFT, searched at random for the complexes, intermediates and saddles, with protons passing directly or by way of the other molecules. It kept only paths on which the named etchant breaks the named bond, though a water may bind the centre too, and which leave the cluster's other bonds whole. So an attack by another of the molecules, on another bond or on a capping group may be faster. Most of that search ran on a quicker network that we taught to copy the potential, which then refined the lowest. All structures are closed shells, so no path by way of radicals, or of the solid's own electrons and holes, was searched.", "structures_and_vibrations": "B3LYP-D4 in PySCF, in a C-PCM continuum of water with SMD's radii (but at least 2 Å for metals), then converged the lowest candidates, followed each saddle downhill to both its ends by relaxations in short steps, and gave the vibrations, by differences of its forces. Its basis is def2-SVP on H to F, and def2-TZVP on heavier atoms without the main groups' f functions, with diffuse functions on N, chalcogens and halogens. Every structure, vibration and energy here is from DFT or beyond. ", "energies": "Final energies are single points by PySCF, in the def2-TZVPD basis with density fitting, in SMD's continuum of water at 25 °C, with SMD18's radii for Br and I and at least 2 Å for each metal. Elements past Kr have def2's scalar-relativistic core potentials, and there is no other relativity, no spin–orbit coupling and no counterpoise correction. The second continuum is C-PCM, with 1.2 times the van der Waals radii (1.32 Å for H, and at least 2.4 Å for metals) and no surface tensions. The values in a vacuum are on the same structures. There most ions with two or more negative charges don't bind their last electrons, which only the basis holds in. CCSD(T) is a composite estimate of its basis limit in a vacuum, with ωB97M-V's solvation energy added: Hartree–Fock in quadruple zeta, MP2's correlation extrapolated from triple and quadruple zeta (both by PySCF), and Psi4's DLPNO-CCSD(T) less its local MP2 in triple zeta, with its normal cut-offs, but for a tight one on pairs and looser ones on triples. The bases are jun-cc-pV(n+d)Z for H, B to F and Al to Cl, cc-pwCVnZ for the d block, and aug-cc-pwCVnZ less its highest diffuse shell for the heavier p block, with core potentials from Cu on. The d block's outer cores and the heavier p block's d shells are correlated, and other cores are frozen. On 14 small reactions of ours, the local approximation was 0.014 eV (0.6% of their mean size) from canonical CCSD(T) on average, and at most 0.04 eV (3%), and bound every complex a little too weakly.", "charges_and_bond_orders": "Charges, Wiberg's bond orders (both in intrinsic atomic orbitals) and frontier levels are ωB97M-V's in SMD. Atoms are numbered by their lines in that point's own structure, and angles are in degrees.", "free_energies": "A free energy adds to each method's energy the zero-point and thermal terms of a rigid rotor and harmonic oscillator, with Grimme's free-rotor entropy for soft modes, at 1 mol/L. Each state is the lowest arrangement that was found for it, with no symmetry number or entropy of conformers, so values are for one bond. Changes of conformer and of hydrogen bonds, the moves of protons away from an intermediate's centre or within the reactants' and products' complexes, and a metal's uptake of water are all taken to be fast.", "barriers_and_rates": "The barrier is the largest rise in free energy along the path, from the separate reactants, their complex, or any intermediate that is reached before that rise's top. B3LYP-D4, with estimated thermal terms, judges which minima off the path are so reached. But where such a minimum seemed deep enough to raise the barrier, and its way in lay within about 30 kJ/mol of that top, ωB97M-V at 25 °C settles it for all methods. Every method's barrier is along the path that is lowest by ωB97M-V, which needn't be its own lowest. Rates are Eyring's, with no tunnelling or recrossing. The continuum is that of pure water at 25 °C at every temperature, which is a rough stand-in for a hot or concentrated bath, and its own entropy is counted in the energy. Bringing molecules together costs a gas's entropy here, so a barrier from the separate reactants probably grows too fast with temperature, by roughly 15 kJ/mol in 100 K, and these rates give no reliable activation energy."}, "known_errors": "These calculations missed their check against measurements, in every method. On 31 measured rates of molecules in water, ωB97M-V's barriers are 13 kJ/mol (17%) off on average, which is over a hundredfold in rate. It orders 49 of 53 clearly different pairs of molecules' rates rightly, but its differences are about as far off as the measured ones are large. Against 19 etch rates of Si, Ge and their compounds, each taken as one site's barrier, it's 27 kJ/mol (30%) off, and orders only 16 of 21 clear pairs rightly, so it doesn't predict selectivities. Its 22 activation energies are 30 kJ/mol (51%) too low on average. No molecule tested an oxidation, fluoride's attack on Si, or any bond of Si or Ge but Si–O, and nothing tested HfO₂, ZrO₂, a low-k film or any III–V compound but AlN. For bonds of Ge, ωB97M-V rightly makes SiGe slower than Si in TMAH, but with a barrier 40 kJ/mol (46%) too high. That of Ge in H₂O₂ is 57 (83%) too high, which wrongly makes it slower than Si there, though it really etches far faster. Water's own path also runs in such a bath, so a barrier above water's doesn't mean that this etchant slows the step. In our own tests, three new searches in place of the one, with an earlier and less thorough way of following them up, moved 102 barriers by 4 kJ/mol (6%) on average, 13 of them by over 10, and by at most 26. Converging and vibrating the structures again in a triple-zeta basis on every atom moved 21 smaller cases' barriers by 1.2 kJ/mol (1.4%) on average, and by at most 4. The forces leave out the grid's response. Adding it, on a finer grid, moved 34 structures' free energies by 0.3 kJ/mol on average (0.4% of a typical barrier), and by at most 3.", "separate_reactants": {"about": "The zero of every level is the cluster alone at 1 mol/L, and the etchant together with its waters at 1 mol/L, each in the continuum.", "cluster": {"centre": "Ge2", "centre's_charge": 0.46, "centre's_neighbours": [{"atoms": "Ge2–Ge5", "group": "GeH₃, which leaves", "length_ang": 2.448, "bond_order": 0.95, "charge": 0.26}, {"atoms": "Ge2–O1", "group": "OH", "length_ang": 1.853, "bond_order": 0.73, "charge": -0.89, "hydrogen_bonds_accepted": 0, "angle_from_the_leaving_atom": 108}, {"atoms": "Ge2–Ge3", "group": "GeH₃", "length_ang": 2.44, "bond_order": 0.97, "charge": 0.28, "angle_from_the_leaving_atom": 113}, {"atoms": "Ge2–Ge4", "group": "GeH₃", "length_ang": 2.448, "bond_order": 0.95, "charge": 0.26, "angle_from_the_leaving_atom": 112}], "highest_filled_eV": -8.948, "lowest_empty_eV": 0.971}, "etchant_with_its_waters": {"molecules": "OH⁻ + 3 H₂O", "highest_filled_eV": -9.85}}, "mechanism": "associative: the centre takes a new group, and the bond breaks afterwards", "lowest_path_found": [{"point": "the reactants' complex", "molecules": "Ge₄H₉O⁻ + 4 H₂O", "free_energy_at_25_C_kJ_per_mol": {"ωB97M-V": 13.4, "PBE0-D3(BJ)": 7.8, "r²SCAN-D4": 4.5, "LC-ωPBE-D3(BJ)": 14.4, "ωB97M-V in C-PCM": 11.5}, "energy_without_thermal_terms_by_ωB97M-V_kJ_per_mol": -55.2, "centre": "Ge2", "centre's_charge": 0.48, "centre's_neighbours": [{"atoms": "Ge2–Ge5", "group": "GeH₃, which leaves", "length_ang": 2.452, "bond_order": 0.94, "charge": 0.23}, {"atoms": "Ge2–O1", "group": "O", "length_ang": 1.789, "bond_order": 0.86, "charge": -0.95, "hydrogen_bonds_accepted": 3, "angle_from_the_leaving_atom": 109}, {"atoms": "Ge2–Ge3", "group": "GeH₃", "length_ang": 2.451, "bond_order": 0.94, "charge": 0.23, "angle_from_the_leaving_atom": 110}, {"atoms": "Ge2–Ge4", "group": "GeH₃", "length_ang": 2.452, "bond_order": 0.94, "charge": 0.22, "angle_from_the_leaving_atom": 110}]}, {"point": "saddle 1", "what": "Between the two ends of its descents, Ge2–O7 forms and H21 moves from O7 to O8.", "unstable_mode_per_cm": "861i", "that_mode_mostly_changes": ["O8–H21", "O7–H21"], "free_energy_at_25_C_kJ_per_mol": {"ωB97M-V": 33.2, "PBE0-D3(BJ)": 36.8, "r²SCAN-D4": 29.1, "LC-ωPBE-D3(BJ)": 37.0, "ωB97M-V in C-PCM": 28.2}, "energy_without_thermal_terms_by_ωB97M-V_kJ_per_mol": -24.2, "centre": "Ge2", "centre's_charge": 0.46, "centre's_neighbours": [{"atoms": "Ge2–Ge5", "group": "GeH₃, which leaves", "length_ang": 2.434, "bond_order": 0.97, "charge": 0.28}, {"atoms": "Ge2–O1", "group": "OH", "length_ang": 1.884, "bond_order": 0.66, "charge": -0.92, "hydrogen_bonds_accepted": 0, "angle_from_the_leaving_atom": 100}, {"atoms": "Ge2–Ge3", "group": "GeH₃", "length_ang": 2.445, "bond_order": 0.95, "charge": 0.25, "angle_from_the_leaving_atom": 116}, {"atoms": "Ge2–Ge4", "group": "GeH₃", "length_ang": 2.44, "bond_order": 0.95, "charge": 0.26, "angle_from_the_leaving_atom": 116}, {"atoms": "Ge2–O7", "group": "OH₂", "length_ang": 2.787, "bond_order": 0.09, "charge": -0.85, "hydrogen_bonds_accepted": 1, "angle_from_the_leaving_atom": 77}], "other_changing_bonds": [{"atoms": "O7–H21", "length_ang": 1.195, "bond_order": 0.45}, {"atoms": "O8–H21", "length_ang": 1.233, "bond_order": 0.42}]}, {"point": "intermediate 1", "what": "an adduct", "molecules": "Ge₄H₁₁O₂⁻ + 3 H₂O", "free_energy_at_25_C_kJ_per_mol": {"ωB97M-V": 30.6, "PBE0-D3(BJ)": 37.8, "r²SCAN-D4": 32.0, "LC-ωPBE-D3(BJ)": 36.1, "ωB97M-V in C-PCM": 27.8}, "energy_without_thermal_terms_by_ωB97M-V_kJ_per_mol": -36.1, "centre": "Ge2", "centre's_charge": 0.46, "centre's_neighbours": [{"atoms": "Ge2–Ge5", "group": "GeH₃, which leaves", "length_ang": 2.441, "bond_order": 0.95, "charge": 0.24}, {"atoms": "Ge2–O1", "group": "OH", "length_ang": 2.039, "bond_order": 0.45, "charge": -0.92, "hydrogen_bonds_accepted": 1, "angle_from_the_leaving_atom": 93}, {"atoms": "Ge2–Ge3", "group": "GeH₃", "length_ang": 2.439, "bond_order": 0.96, "charge": 0.26, "angle_from_the_leaving_atom": 119}, {"atoms": "Ge2–Ge4", "group": "GeH₃", "length_ang": 2.439, "bond_order": 0.96, "charge": 0.26, "angle_from_the_leaving_atom": 119}, {"atoms": "Ge2–O6", "group": "OH", "length_ang": 2.17, "bond_order": 0.35, "charge": -0.87, "hydrogen_bonds_accepted": 2, "angle_from_the_leaving_atom": 89}]}, {"point": "saddle 2", "what": "Between the two ends of its descents, Ge2–Ge5 breaks.", "unstable_mode_per_cm": "33i", "that_mode_mostly_changes": ["Ge2–Ge5"], "free_energy_at_25_C_kJ_per_mol": {"ωB97M-V": 58.8, "PBE0-D3(BJ)": 68.4, "r²SCAN-D4": 64.8, "LC-ωPBE-D3(BJ)": 80.4, "ωB97M-V in C-PCM": 51.3}, "energy_without_thermal_terms_by_ωB97M-V_kJ_per_mol": -7.9, "centre": "Ge2", "centre's_charge": 0.88, "centre's_neighbours": [{"atoms": "Ge2–Ge5", "group": "GeH₃, which leaves", "length_ang": 3.566, "bond_order": 0.1, "charge": -0.39}, {"atoms": "Ge2–O1", "group": "OH", "length_ang": 1.843, "bond_order": 0.69, "charge": -0.85, "hydrogen_bonds_accepted": 1, "angle_from_the_leaving_atom": 71}, {"atoms": "Ge2–Ge3", "group": "GeH₃", "length_ang": 2.444, "bond_order": 0.94, "charge": 0.25, "angle_from_the_leaving_atom": 77}, {"atoms": "Ge2–Ge4", "group": "GeH₃", "length_ang": 2.446, "bond_order": 0.93, "charge": 0.26, "angle_from_the_leaving_atom": 83}, {"atoms": "Ge2–O9", "group": "OH", "length_ang": 1.85, "bond_order": 0.7, "charge": -0.85, "hydrogen_bonds_accepted": 1, "angle_from_the_leaving_atom": 166}], "other_imaginary_modes_counted_as_real_per_cm": ["13i"]}, {"point": "intermediate 2", "what": "an intermediate with the bond broken and a new group on the centre", "molecules": "Ge₃H₈O₂ + GeH₃⁻ + 3 H₂O", "free_energy_at_25_C_kJ_per_mol": {"ωB97M-V": 50.4, "PBE0-D3(BJ)": 57.3, "r²SCAN-D4": 52.2, "LC-ωPBE-D3(BJ)": 71.1, "ωB97M-V in C-PCM": 41.8}, "energy_without_thermal_terms_by_ωB97M-V_kJ_per_mol": -13.1, "centre": "Ge2", "centre's_charge": 0.89, "centre's_neighbours": [{"atoms": "Ge2–Ge5", "group": "GeH₃, which leaves", "length_ang": 4.252, "bond_order": 0, "charge": -0.39}, {"atoms": "Ge2–O1", "group": "OH", "length_ang": 1.831, "bond_order": 0.74, "charge": -0.85, "hydrogen_bonds_accepted": 1, "angle_from_the_leaving_atom": 49}, {"atoms": "Ge2–Ge3", "group": "GeH₃", "length_ang": 2.442, "bond_order": 0.95, "charge": 0.26, "angle_from_the_leaving_atom": 68}, {"atoms": "Ge2–Ge4", "group": "GeH₃", "length_ang": 2.442, "bond_order": 0.94, "charge": 0.27, "angle_from_the_leaving_atom": 150}, {"atoms": "Ge2–O6", "group": "OH", "length_ang": 1.83, "bond_order": 0.74, "charge": -0.86, "hydrogen_bonds_accepted": 1, "angle_from_the_leaving_atom": 93}], "imaginary_modes_counted_as_real_per_cm": ["14i"]}, {"point": "saddle 3", "what": "Between the two ends of its descents, H20 moves from O6 to Ge5.", "unstable_mode_per_cm": "1344i", "that_mode_mostly_changes": ["O6–H20", "Ge5–H20"], "free_energy_at_25_C_kJ_per_mol": {"ωB97M-V": 84.7, "PBE0-D3(BJ)": 83.1, "r²SCAN-D4": 69.0, "LC-ωPBE-D3(BJ)": 94.0, "ωB97M-V in C-PCM": 75.9}, "energy_without_thermal_terms_by_ωB97M-V_kJ_per_mol": 30.2, "centre": "Ge2", "centre's_charge": 0.9, "centre's_neighbours": [{"atoms": "Ge2–Ge5", "group": "GeH₄, which leaves", "length_ang": 4.139, "bond_order": 0, "charge": -0.05}, {"atoms": "Ge2–O1", "group": "OH", "length_ang": 1.834, "bond_order": 0.73, "charge": -0.92, "hydrogen_bonds_accepted": 0, "angle_from_the_leaving_atom": 101}, {"atoms": "Ge2–Ge3", "group": "GeH₃", "length_ang": 2.445, "bond_order": 0.94, "charge": 0.23, "angle_from_the_leaving_atom": 71}, {"atoms": "Ge2–Ge4", "group": "GeH₃", "length_ang": 2.449, "bond_order": 0.93, "charge": 0.22, "angle_from_the_leaving_atom": 145}, {"atoms": "Ge2–O6", "group": "O", "length_ang": 1.793, "bond_order": 0.82, "charge": -0.9, "hydrogen_bonds_accepted": 3, "angle_from_the_leaving_atom": 44}], "other_changing_bonds": [{"atoms": "Ge5–H20", "length_ang": 1.776, "bond_order": 0.62}, {"atoms": "O6–H20", "length_ang": 1.324, "bond_order": 0.32}]}, {"point": "the products' complex", "molecules": "Ge₃H₇O₂⁻ + GeH₄ + 3 H₂O", "free_energy_at_25_C_kJ_per_mol": {"ωB97M-V": 17.6, "PBE0-D3(BJ)": 30.4, "r²SCAN-D4": 16.3, "LC-ωPBE-D3(BJ)": 22.4, "ωB97M-V in C-PCM": 18.7}, "energy_without_thermal_terms_by_ωB97M-V_kJ_per_mol": -41.1, "centre": "Ge2", "centre's_charge": 0.93, "centre's_neighbours": [{"atoms": "Ge2–Ge5", "group": "GeH₄, which leaves", "length_ang": 4.147, "bond_order": 0, "charge": 0.38}, {"atoms": "Ge2–O1", "group": "OH", "length_ang": 1.87, "bond_order": 0.64, "charge": -0.87, "hydrogen_bonds_accepted": 1}, {"atoms": "Ge2–Ge3", "group": "GeH₃", "length_ang": 2.46, "bond_order": 0.9, "charge": 0.19}, {"atoms": "Ge2–Ge4", "group": "GeH₃", "length_ang": 2.455, "bond_order": 0.91, "charge": 0.21}, {"atoms": "Ge2–O6", "group": "O", "length_ang": 1.75, "bond_order": 0.97, "charge": -1.01, "hydrogen_bonds_accepted": 2}]}], "barrier": {"at_25_C_kJ_per_mol": {"ωB97M-V": 84.7, "PBE0-D3(BJ)": 83.1, "r²SCAN-D4": 69.0, "LC-ωPBE-D3(BJ)": 94.0, "ωB97M-V in C-PCM": 75.9}, "range_over_the_methods_kJ_per_mol": 25.0, "that_range_as_percent_of_ωB97M-V's_barrier": 30, "by_ωB97M-V_it_runs": "from the separate reactants to saddle 3", "its_parts_by_ωB97M-V_kJ_per_mol": {"energy_in_a_vacuum": -50.2, "the_continuum": 80.4, "zero_point_energy": -1.8, "thermal_enthalpy": -1.7, "minus_T_times_entropy": 58.0}, "the_same_rise_by_the_structures'_B3LYP-D4_kJ_per_mol": 90.3}, "rates": [{"celsius": 25, "barrier_by_ωB97M-V_kJ_per_mol": 84.7, "log10_of_the_rate_per_second_with_1_mol_per_L_of_etchant": {"ωB97M-V": -2.0, "PBE0-D3(BJ)": -1.8, "r²SCAN-D4": 0.7, "LC-ωPBE-D3(BJ)": -3.7, "ωB97M-V in C-PCM": -0.5}, "log10_of_the_dilute_rate_constant_from_the_separate_reactants_by_ωB97M-V_L_per_mol_s": -2.0}, {"celsius": 80, "barrier_by_ωB97M-V_kJ_per_mol": 95.2, "log10_of_the_rate_per_second_with_1_mol_per_L_of_etchant": {"ωB97M-V": -1.2, "PBE0-D3(BJ)": -1.0, "r²SCAN-D4": 1.1, "LC-ωPBE-D3(BJ)": -2.6, "ωB97M-V in C-PCM": 0.1}}], "net_reaction": {"about": "That bond's reaction with the neutral reagent, between separate molecules in the continuum with no explicit water, each at 1 mol/L but for water, which is pure. Against eight measured equilibria, ωB97M-V's net reactions are 28 kJ/mol (109%) too favourable for the four in which HF replaces a borate's OH, and 6 (47%) off on average for the rest.", "smiles": "O + [OH][Ge]([GeH3])([GeH3])[GeH3] >> [GeH4] + [OH][Ge]([OH])([GeH3])[GeH3]", "free_energy_at_25_C_kJ_per_mol": {"ωB97M-V": -13.0, "PBE0-D3(BJ)": 0.5, "r²SCAN-D4": -11.3, "LC-ωPBE-D3(BJ)": -7.6, "CCSD(T)": -5.7, "ωB97M-V in C-PCM": -12.5}, "energy_without_thermal_terms_by_ωB97M-V_kJ_per_mol": 6.0}, "other_saddles_or_held_points": {"about": "These are the structures' own B3LYP-D4 energies, with no thermal terms, above the reactants' complex. None is on the paths above.", "list": [{"between": ["the reactants' complex", "intermediate 2"], "is_a_saddle": false, "energy_kJ_per_mol": 78.2, "changing_bonds_ang": ["Ge–Ge 4.00"]}]}, "starts_in_the_search": 9076, "series": ["Ge–GeH₃, with OH or GeH₃ on the centre, in which what changes is the number of GeH₃ groups on the centre", "Ge(OH)–GeH₃, with SiH₃ or GeH₃ on the centre, in which what changes is the number of GeH₃ groups on the centre", "M(OH) with three M′H₃ groups, one of which leaves, in which what changes is the elements M and M′", "Ge(GeH₃)₂(OH)–GeH₃ with each etchant"], "structures_ang": {"the separate cluster": ["O 1.808 0.984 -0.810", "Ge 0.306 0.133 -0.140", "Ge 0.783 -2.222 -0.567", "Ge 0.159 0.662 2.246", "Ge -1.631 0.958 -1.389", "H 1.740 1.945 -0.694", "H 2.061 -2.662 0.175", "H -0.398 -3.080 -0.070", "H 0.976 -2.472 -2.077", "H 1.419 0.174 2.992", "H 0.029 2.186 2.452", "H -1.077 -0.023 2.864", "H -1.779 2.484 -1.209", "H -2.918 0.277 -0.878", "H -1.479 0.656 -2.895"], "the reactants' complex": ["O -0.949 -0.339 0.312", "Ge 0.706 -0.420 -0.365", "Ge 0.784 -2.165 -2.085", "Ge 1.280 1.754 -1.342", "Ge 2.276 -0.954 1.441", "O -0.907 0.814 2.645", "O -1.841 3.109 1.321", "O -2.405 1.454 -0.879", "O -2.109 -2.686 0.389", "H -0.908 0.332 1.746", "H 2.203 -2.315 -2.679", "H -0.181 -1.848 -3.251", "H 0.371 -3.539 -1.505", "H 0.299 2.140 -2.475", "H 1.228 2.879 -0.283", "H 2.705 1.742 -1.943", "H 1.935 -2.311 2.101", "H 2.237 0.121 2.553", "H 3.731 -1.039 0.925", "H 0.026 0.847 2.903", "H -1.476 2.388 1.882", "H -2.073 2.637 0.489", "H -1.911 1.720 -1.669", "H -1.833 0.725 -0.451", "H -1.536 -3.263 -0.137", "H -1.651 -1.782 0.356"], "saddle 1": ["O -1.301 -1.250 -3.143", "Ge -0.926 -0.612 -1.410", "Ge 1.496 -0.875 -1.205", "Ge -2.214 -2.048 0.086", "Ge -1.724 1.676 -1.630", "O 1.038 -0.813 2.973", "O -0.502 0.438 1.136", "O 1.061 2.294 1.131", "O 3.125 0.891 1.969", "H -1.020 -2.173 -3.233", "H 2.021 -1.692 -2.410", "H 1.885 -1.627 0.083", "H 2.224 0.486 -1.209", "H -2.978 -3.129 -0.718", "H -3.255 -1.234 0.884", "H -1.296 -2.771 1.094", "H -2.770 2.005 -0.545", "H -0.561 2.681 -1.501", "H -2.386 1.888 -3.012", "H 0.382 -0.419 2.336", "H 0.235 1.379 1.111", "H -1.360 0.763 1.442", "H 1.857 -0.324 2.751", "H 1.131 2.609 0.219", "H 3.459 0.397 1.205", "H 2.376 1.459 1.596"], "intermediate 1": ["O -1.444 1.393 1.390", "Ge -0.111 0.119 0.519", "Ge 1.285 -0.045 2.512", "Ge 0.308 1.809 -1.190", "Ge -1.799 -1.597 0.110", "O 1.331 -1.121 -0.525", "O 0.362 -1.461 -2.970", "O -3.436 1.753 -0.343", "O 3.784 -0.141 -0.285", "H -1.816 0.979 2.184", "H 1.856 -1.472 2.684", "H 0.503 0.311 3.799", "H 2.492 0.919 2.427", "H 0.192 3.231 -0.595", "H 1.707 1.674 -1.826", "H -0.730 1.706 -2.330", "H -2.942 -1.541 1.152", "H -2.446 -1.407 -1.284", "H -1.200 -3.023 0.142", "H 1.348 -1.994 -0.105", "H -0.592 -1.335 -2.868", "H 0.729 -1.341 -2.041", "H -3.293 1.072 -1.016", "H -2.693 1.610 0.316", "H 2.850 -0.507 -0.367", "H 3.756 0.411 0.510"], "saddle 2": ["O -1.025 -0.830 1.028", "Ge 0.711 -0.951 0.419", "Ge 1.497 1.003 -0.822", "Ge 1.144 -3.214 -0.404", "Ge -1.488 -0.824 -2.386", "O -1.451 1.737 1.891", "O 1.227 1.928 2.756", "O -2.456 2.532 -0.585", "O 1.551 -0.711 2.050", "H -1.572 -0.926 0.220", "H 2.814 1.497 -0.184", "H 1.770 0.598 -2.282", "H 0.461 2.137 -0.787", "H 2.303 -3.850 0.394", "H 1.532 -3.151 -1.892", "H -0.118 -4.081 -0.236", "H -2.820 -1.433 -3.035", "H -0.600 -1.007 -3.702", "H -1.879 0.700 -2.720", "H -0.537 1.964 2.175", "H 1.809 2.403 2.144", "H -1.367 0.787 1.629", "H -2.043 2.285 0.276", "H 1.391 0.972 2.563", "H -2.178 1.834 -1.204", "H 1.324 -1.401 2.693"], "intermediate 2": ["O -0.102 1.267 0.450", "Ge 0.792 0.221 -0.758", "Ge 2.786 -0.755 0.258", "Ge 0.917 1.603 -2.767", "Ge 0.396 -0.134 3.461", "O -0.305 -1.207 -1.088", "O -2.661 1.716 -0.309", "O -0.947 -2.771 1.075", "O -2.572 -0.180 -2.279", "H 0.005 0.910 1.380", "H 2.396 -1.918 1.187", "H 3.536 0.325 1.057", "H 3.705 -1.284 -0.861", "H 1.366 0.737 -3.958", "H -0.467 2.209 -3.069", "H 1.935 2.739 -2.555", "H 1.865 -0.337 4.062", "H 0.058 -1.706 3.475", "H -0.292 0.140 4.881", "H -2.311 0.279 -3.092", "H -1.742 1.568 0.041", "H -3.251 1.449 0.412", "H -0.593 -2.306 1.855", "H -0.713 -2.191 0.311", "H -1.123 -0.912 -1.561", "H -2.677 0.539 -1.605"], "saddle 3": ["O 1.054 0.264 2.057", "Ge 0.876 -0.355 0.340", "Ge 2.920 0.394 -0.774", "Ge 0.448 -2.764 0.427", "Ge 0.085 3.161 -1.696", "O -0.570 0.440 -0.362", "O -1.851 -1.096 -2.161", "O -1.256 -0.722 3.339", "O -2.653 0.373 1.262", "H 0.299 -0.061 2.600", "H 2.792 0.197 -2.297", "H 4.127 -0.430 -0.277", "H 3.195 1.884 -0.489", "H 1.654 -3.522 1.021", "H 0.181 -3.312 -0.991", "H -0.790 -3.058 1.302", "H 0.859 4.203 -0.812", "H 1.010 3.108 -2.965", "H -1.100 4.047 -2.229", "H -0.304 1.607 -0.928", "H -1.359 -0.533 -1.500", "H -1.413 -1.959 -2.111", "H -1.836 -0.371 2.613", "H -1.194 -1.673 3.159", "H -3.294 -0.228 0.854", "H -1.880 0.409 0.617"], "the products' complex": ["O 0.960 -1.872 1.862", "Ge 0.782 -0.415 0.702", "Ge 1.182 -1.363 -1.532", "Ge 2.423 1.256 1.440", "Ge -0.996 2.127 -2.050", "O -0.869 0.093 0.982", "O -2.580 -1.493 -0.118", "O -1.051 -3.608 0.937", "O -1.196 2.528 1.856", "H 1.839 -2.277 1.791", "H 1.697 -0.294 -2.519", "H -0.100 -1.986 -2.126", "H 2.253 -2.475 -1.441", "H 2.171 1.660 2.909", "H 2.355 2.527 0.568", "H 3.855 0.685 1.339", "H -2.049 2.797 -1.150", "H -1.394 0.666 -2.312", "H 0.378 2.180 -1.367", "H -0.929 2.883 -3.392", "H -2.439 -1.417 -1.073", "H -1.914 -0.834 0.295", "H -0.311 -3.075 1.306", "H -1.634 -2.931 0.524", "H -1.371 3.053 1.062", "H -1.063 1.585 1.507"]}, "run_times": ["search by a learned potential (OrbMol-v2) plus a model of solvation (26 atoms): 785 s on 32 vCPUs (AMD EPYC).", "convergence of saddles, with the descents to their ends, by B3LYP-D4 in C-PCM water, in PySCF, 4 runs (26 atoms): 680 to 1,217 s each on 16 vCPUs (AMD EPYC, Intel Xeon).", "relaxation of the lowest candidates by B3LYP-D4 in C-PCM water, in PySCF, 4 runs (26 atoms): 440 to 745 s each on 16 vCPUs (AMD EPYC, Intel Xeon).", "vibrations by B3LYP-D4 in C-PCM water, in PySCF, 7 runs (26 atoms): 652 to 1,202 s each on 32 vCPUs (AMD EPYC, Intel Xeon).", "search by a learned potential (OrbMol-v2) plus a model of solvation, 3 runs (11 to 15 atoms): 31 to 298 s each on 16 vCPUs (AMD EPYC, Intel Xeon).", "relaxation of the lowest candidates by B3LYP-D4 in C-PCM water, in PySCF (15 atoms): 80 s on 8 vCPUs (AMD EPYC).", "vibrations by B3LYP-D4 in C-PCM water, in PySCF, 2 runs (13 to 15 atoms): 180 to 257 s each on 16 vCPUs (AMD EPYC, Intel Xeon).", "relaxation of the lowest candidates by B3LYP-D4 in C-PCM water, in PySCF, 4 runs (3 to 13 atoms): 17 to 264 s each on 4 vCPUs (AMD EPYC).", "vibrations by B3LYP-D4 in C-PCM water, in PySCF, 3 runs (3 to 11 atoms): 7 to 101 s each on 4 vCPUs (AMD EPYC).", "search by a learned potential (OrbMol-v2) plus a model of solvation, 2 runs (3 to 5 atoms): 10 to 15 s each on 4 vCPUs (AMD EPYC).", "def2-TZVPD single points in PySCF, in four functionals in SMD water, and in ωB97M-V also in C-PCM and a vacuum, 7 runs (26 atoms): 531 to 807 s each on 8 vCPUs (AMD EPYC, Intel Xeon).", "def2-TZVPD single points in PySCF, in four functionals in SMD water, and in ωB97M-V also in C-PCM and a vacuum, 5 runs (3 to 15 atoms): 18 to 275 s each on 4 vCPUs (AMD EPYC)."]}